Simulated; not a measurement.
{"formula": "NaLi2MnH6", "space_group": "R3", "property": "refractive index and optical absorption", "method": {"name": "r²SCAN by independent particles, moved to HSE06's gap, without excitons, local fields, phonons or spin–orbit coupling", "program": "dft", "known_error": "We have no test on magnets, and in our tests on 54 other crystals with direct gaps over 1.2 eV, it missed the refractive index measured below the gap by 3% on average."}, "notes": ["The onsets share the error of HSE06's gap. In our tests on 44 magnetic insulators of 3d metals, HSE06 missed the measured gap, mostly an edge of absorption, by 0.7 eV on average, and was usually too wide.", "Coordinates of k are in the reciprocal axes of the conventional cell.", "The remaining notes are on the crystal's structure and ground state.", "r²SCAN can choose the wrong magnetic order, or give one to a crystal that really has none."], "caution": "Some of these results are doubtful; see the notes after them.", "values": {"refractive_index_at_long_wavelengths": 1.88, "electronic_permittivity": 3.54, "refractive_index_at_589_nm": 1.97, "refractive_index_at_589_nm_by_polarisation": {"across c": 2.01, "along c": 1.89}, "birefringence_at_long_wavelengths": 0.082, "birefringence_at_589_nm": 0.142, "abbe_number": 7.5, "onset_of_direct_absorption_at_1_per_μm_eV": 2.77, "onset_above_band_gap_eV": 0.19, "onset_of_direct_absorption_at_10_per_μm_eV": 2.85, "direct_absorption_at_589_nm_per_μm": 0, "efficiency_of_an_ideal_solar_cell_0.5_μm_thick_by_direct_absorption_percent": 6.3}, "structure": {"cell": {"a": 4.88, "c": 13.113}, "sites": [["Na", "3a", 0, 0, 0], ["Li", "3a", 0, 0, 0.2244], ["Li", "3a", 0, 0, 0.7559], ["Mn", "3a", 0, 0, 0.5462], ["H", "9b", 0.0421, 0.3724, 0.1477], ["H", "9b", 0.1195, 0.7313, 0.2932]], "relaxed_in": "r²SCAN", "starting_structure": "a calculated one from the Alexandria database"}, "ground_state": {"method": "r²SCAN", "program": "dft", "energy_above_hull_meV_per_atom": 44, "magnetic_order": "ferromagnetic", "kind_of_order_is_decided_in_this_method": false}, "notes_on_the_results": {"notes": ["Every transition is moved up by 1.97 eV, which makes the least direct gap 2.77 eV, as in HSE06. The band gap in HSE06 is 2.58 eV, and without a phonon or the flip of a spin nothing is absorbed between the two.", "The transition across r²SCAN's least direct gap, at a point near k = (0.41, −0.01, 1.27), is weak: its Kane energy 2|p|²/m is 0.05 eV, as a mean over polarisations (0.07 across c and 0.01 along c). No transition at that point up to 3.0 eV higher has a mean Kane energy of 1 eV. But absorption is strong just above that gap, so the transition across the least direct gap doesn't describe the edge.", "Some polarisation reaches 1 per μm at 2.77 eV, and at 2.90 eV all of them do, a spread of 0.13 eV. By axis, it is first reached at 2.77 eV across c and 2.84 eV along c.", "Up to 10 eV, the mean ε₂, smoothed by 0.1 eV, has peaks of 1.8 at 3.1 eV, 3.0 at 5.9 eV and 5.2 at 8.2 eV.", "Sunlight (AM1.5G) offers 5.3 mA/cm² above the band gap of 2.58 eV, of which a film 500 nm thick on a mirror, with no reflection at its front, absorbs 3.0 by direct transitions. With only the radiative loss of a perfect absorber with that gap, a film's efficiency would be 6.3%. That is as uncertain as the absorption near the edge.", "The shift exceeds the gap that it corrects, so the strength of the absorption near the edge is uncertain. Where that absorption is strong, the index is uncertain too, even at long wavelengths. In a magnet one shift for all transitions is crude, and those within an ion's own shell, which colour many such crystals, are missing. Its magnetic order, with its orbitals, has less symmetry than the given structure, and so adds to any difference between polarisations. Domains, or warmth, would average that part out.", "The order of its spins splits polarisations that the given structure makes alike, so the spread of the onsets is unsure, and the birefringence may owe something to that order.", "The remaining notes are on the crystal's structure and ground state.", "A distortion to a lower symmetry strains the crystal by up to 1.6% and shifts atoms by up to 0.07 Å, which is averaged out in the structure that is given.", "Without a U, the gap in r²SCAN of a compound with moments on an open d shell can be several times too narrow."]}, "run_times": {"this_property": ["HSE06 single point with band energies (10 atoms, 100 k-points, bands at 9 k-points, spin-polarised): 44 s on 16 vCPUs (Intel Xeon).", "r²SCAN single point with independent-particle optics (10 atoms, 448 k-points, 48 bands, k·p interpolation between the k-points, spin-polarised): 46 s on 16 vCPUs (Intel Xeon).", "r²SCAN single point with independent-particle optics (10 atoms, 448 k-points, 1 k-point for the optics, 18 empty bands, spin-polarised): 61 s on 16 vCPUs (Intel Xeon).", "Together these used 40 vCPU-minutes."]}}